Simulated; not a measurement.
{"formula": "Ru2NbIn", "space_group": "Fm-3m", "property": "surface energy and work function", "of": {"face": "(1 1 1)", "terminations": ["Ru, with Nb at 0.92 Å beneath it as cut", "In, with Ru at 0.91 Å beneath it as cut"]}, "method": {"name": "r²SCAN on a slab", "program": "dft", "known_error": "In our r²SCAN tests, work functions were 0.2 eV too low on average and up to 0.7 (37 faces of 16 crystals), and five elements' mean surface energies within 21% of measurement; compounds' are untested."}, "notes": ["The surface stress is rough: in our test on one face of a metal, it went from 0.8 to 1.9 N/m with the mesh and the thickness.", "The cut breaks 23.0 Ru–In (2.75 Å), 17.2 Nb–In (3.17 Å), 17.2 Ru–Ru (3.17 Å) and 11.5 Ru–Nb (2.75 Å) bonds per nm², for the two new faces together.", "The slab's two sides differ, so its energy and stress are their means, and any pair of numbers is in the order of the terminations.", "The slab is bare and stoichiometric. A learned potential (PET-OMat) chose its cut and starting positions, from which r²SCAN relaxed it, with its middle held. A reconstruction may have been missed, and no other thickness was tried."], "structure": {"cell": {"a": 6.34}, "sites": [["Ru", "8c", 0.25, 0.25, 0.25], ["Nb", "4a", 0, 0, 0], ["In", "4b", 0.5, 0.5, 0.5]], "relaxed_in": "r²SCAN", "starting_structure": "a calculated one from the Open Quantum Materials Database", "slab": {"atoms": 16, "thickness_A": 14.6, "surface_cell": {"a": 4.48, "b": 4.48, "gamma": 120.0}}}, "values": {"mean_surface_energy_J_per_m2": 2.84, "work_function_eV": [4.34, 4.69], "mean_tensile_surface_stress_averaged_over_directions_N_per_m": 3.8, "outer_atoms_move_out_from_slab_middle_A": [{"Ru": -0.13}, {"In": 0.02}]}, "ground_state": {"method": "r²SCAN", "program": "dft", "energy_above_hull_meV_per_atom": 0, "magnetic_order": "none"}, "notes_on_the_results": {"notes": ["Another cut of this face gives 2.76 J/m², as the mean of its two sides.", "Another cut of this face gives 2.8 J/m²."]}, "run_times": {"this_property": ["The learned potential PET-OMat, first guess at the structure, which DFT may not use (4 atoms): 10 s on 4 vCPUs (AMD EPYC).", "The learned potential PET-OMat, screening and relaxations of candidate slabs, 3 runs (at most 112 atoms): from 22 s (1 face) to 51 s (8 faces) on 16 vCPUs, summing to 95 s.", "r²SCAN relaxation in a fixed cell, 6 runs (cell with vacuum): from 21 s (16 atoms, 81 k-points, 6 steps) to 2.4 min (32 atoms, 45 k-points, 8 steps) on 16 vCPUs (Intel Xeon), summing to 6.3 min.", "r²SCAN single point, 7 runs: from 23 s (16 atoms, 169 k-points, cell with vacuum) to 74 s (40 atoms, 81 k-points, cell with vacuum) on 16 vCPUs, summing to 5.2 min.", "r²SCAN single point, 4 runs: from 43 s (4 atoms, 3,042 k-points) to 69 s (4 atoms, 3,393 k-points) on 4 vCPUs (Intel Xeon), summing to 3.6 min.", "Together these used 3.7 vCPU-hours.", "These runs were for 6 cuts of its faces together."]}}